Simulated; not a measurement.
{"material": "amorphous Be₂Y₂O₅ on 4H-SiC", "family": "amorphous insulators on GaN and silicon carbide", "design": {"channel": "4H-SiC", "host": "Y", "guest": "Be", "share": 0.5, "nitrogen": 0}, "what": "band alignment of amorphous Be₂Y₂O₅ on 4H-SiC(0001)", "method": "The line-up is the mean of 10 stacks in r²SCAN, and the insulator's edges are the median of 6 vibrating cells in dielectric-dependent PBE0. All were quenched with the learned potential PET-MAD. The channel's edges are HSE06's, with spin–orbit coupling. The code is our DFT code, but for the channel's lattice and spin–orbit shift and the permittivity, which are VASP's. The interfaces are abrupt, with no interlayer. A stack has a gap if r²SCAN gives it over 0.3 eV at its one k-point. The others are averaged in, and the barriers are unsound if they are the majority. The optical permittivity is from r²SCAN in VASP.", "check_against_measurements": {"summary": "Barriers for holes were compared with 18 photoemission values from three groups, mostly of simple oxides on GaN. A change of insulator within one group's values was 0.63 eV off, against 1.03 eV for predicting no change, but among the metal oxides alone it was hardly better than predicting no change. Barriers for electrons failed the same check (1.6 eV off, no better than no change), and oxynitrides, the interface's own dipole and the other properties are unchecked.", "properties": {"barrier for holes": {"bar": "missed, with an error in a change of 0.63 eV, where 0.5 was allowed and predicting no change gives 1.03", "least_change_taken_as_resolved": "0.65 eV"}}, "failed": {"barrier for electrons": "an error in a change of 1.63 eV, against a bar of 0.50 and 1.60 for predicting no change"}}, "known_limit": "Against 12 measured cases on GaN and SiC, ten of this method's conduction edges were within about 0.8 eV, as often high as low. MgO's was about 3 eV too low, and that of an oxide of Al and Ti 1.5 eV too high. So a change in the barrier for electrons between insulators was no better than predicting none.", "caveats": ["By our own rule, a cell is partly crystallised if its cations' strongest Bragg peak is over half a perfect crystal's. Glassy ones have 0.15 to 0.4 of it, and some lie between.", "The hybrid's gaps of these glasses can miss those of real films by about 2 eV either way. Silica's is 9.9 eV against a measured 8.9 (Afanas'ev and Stesmans, 2000), and MgO's barriers on GaN are 2.3 eV for holes and 0.1 for electrons, against a measured 1.2 and 2.8 (Supardan and colleagues, 2019)."], "percent_of_stacks_with_a_gap": 100.0, "channel_gap_ev": 3.137, "values": {"electron_barrier_ev": 0.983, "hole_barrier_ev": 2.459, "insulator_gap_ev": 6.579, "density_g_cm3": 4.353, "optical_permittivity": 3.491}, "standard_errors_of_sampling": {"electron_barrier_ev": 0.082, "hole_barrier_ev": 0.05, "insulator_gap_ev": 0.082, "density_g_cm3": 0.024, "optical_permittivity": 0.014}, "partly_crystallised_but_counted_with_the_rest": {"stacks": "0 of 10", "cells_of_the_glass": "0 of 6"}, "definitions": "The barrier for holes is the channel's valence edge less the insulator's, and that for electrons is the insulator's conduction edge less the channel's. By our own rule, the glass's valence edge passes over one filled level for every 20 anions, which in oxides usually puts it 0.2 to 0.7 eV under the highest, and with nitrogen can put it further. Its conduction edge passes over up to as many empty levels that are spread over fewer than ten atoms.", "run_times": ["r²SCAN and HSE06 on the channel's crystal in our DFT code (8 atoms): 8 s on 16 vCPUs (Intel Xeon).", "melt, quench and vibrations of the glass with PET-MAD, 6 runs (117 atoms): 1,626 to 2,444 s each on 4 vCPUs (AMD EPYC).", "r²SCAN relaxation of the glass in our DFT code, 6 runs (117 atoms): 111 to 686 s each on 16 vCPUs (AMD EPYC, Intel Xeon).", "levels of the glass in our DFT code, once with HSE06 and twice with dielectric-dependent PBE0, 6 runs (117 atoms): 167 to 436 s each on 16 vCPUs (AMD EPYC, Intel Xeon).", "melt and quench of the insulator on the channel with PET-MAD, 10 runs (288 atoms): 815 to 1,579 s each on 16 vCPUs (AMD EPYC, Intel Xeon).", "r²SCAN relaxation of the stack in our DFT code, 10 runs (384 atoms): 154 to 683 s each on 16 vCPUs (AMD EPYC, Intel Xeon)."]}